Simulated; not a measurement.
{"formula": "K2CuNbS4", "space_group": "Fddd", "property": "band gap", "method": {"name": "HSE06, without phonons or spin–orbit coupling, but for the values that name the coupling", "program": "dft", "known_error": "In our tests on nine compounds of Cu with an early transition metal, HSE06 was usually too wide, by 0.3 eV on average, and in two such oxides of Ag it was within 0.25."}, "notes": ["HSE06's band edges were sought on its k-mesh, at points where the ground state's bands lie at or near their edges, and where its own levels pointed to a narrower gap. So a place that symmetry doesn't fix is usually taken from those bands, and is only rough.", "Coordinates of k are in the reciprocal axes of the conventional cell.", "The remaining notes are on the crystal's structure and ground state.", "A crystal with this formula and space group has been made, but this one began from another, predicted structure, and needn't have the same arrangement of atoms."], "structure": {"origin_choice": 2, "cell": {"a": 5.49, "b": 13.035, "c": 22.841}, "sites": [["K", "16g", 0.125, 0.125, 0.3029], ["Cu", "8a", 0.125, 0.125, 0.125], ["Nb", "8b", 0.125, 0.125, 0.625], ["S", "32h", 0.1237, 0.273, 0.8192]], "relaxed_in": "r²SCAN+rVV10", "starting_structure": "a calculated one from the Alexandria database"}, "values": {"band_gap_eV": 2.4, "gap_type": "indirect", "valence_top_at": "near k = (0.58, 0, 0)", "conduction_bottom_at": "Γ", "least_direct_gap_eV": 2.78, "least_direct_gap_at": "near k = (0.58, 0, 0)", "band_gap_with_spin_orbit_eV": 2.4}, "ground_state": {"method": "r²SCAN+rVV10", "program": "dft", "energy_above_hull_meV_per_atom": 7, "band_gap_eV": 1.69, "magnetic_order": "none"}, "notes_on_the_results": {"notes": ["Spin–orbit coupling doesn't change the gap in r²SCAN on this structure, and so is taken not to change HSE06's.", "The remaining notes are on the crystal's structure and ground state.", "The crystal lies 7 meV per atom above another structure of this formula, a measured one (COD 8103944) in space group Fddd too but with its atoms arranged differently."]}, "run_times": {"this_property": ["HSE06 single point with band energies (16 atoms, 30 k-points, bands at 5 k-points): 45 s on 16 vCPUs (Intel Xeon).", "r²SCAN single point (16 atoms, 20 k-points): 16 s on 4 vCPUs (Intel Xeon).", "r²SCAN single point (16 atoms, 160 k-points): 19 s on 16 vCPUs (Intel Xeon).", "r²SCAN single point with band energies (16 atoms, 20 k-points, bands at 42 k-points): 4 s on 16 vCPUs (AMD EPYC).", "r²SCAN single point with band energies (16 atoms, 20 k-points, bands at 13 k-points): 23 s on 4 vCPUs (Intel Xeon).", "r²SCAN+SOC single point with band energies (16 atoms, 20 k-points, with a search for the band edges over many further k-points): 43 s on 16 vCPUs (Intel Xeon).", "Together these used 32 vCPU-minutes.", "Of these, the runs added for a study of the band edges with spin–orbit coupling (methods run: r²SCAN, r²SCAN+SOC) used 20 vCPU-minutes.", "A calculation may also rest on runs that weren't added for it."]}}